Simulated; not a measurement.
{"formula": "LiPmSmZn", "space_group": "P4mm", "property": "vacancy", "of": {"defect": "Li vacancy", "charge": 0}, "method": {"name": "r²SCAN supercell, relaxed in a fixed cell", "program": "our DFT code", "known_error": "In 25 pure metals the vacancy's energy was 0.3 eV from the measured one on average and up to 1.1 eV off; no alloy or metallic compound was checked, and of magnetic compounds only two oxides, whose O vacancies were 0.3 and 0.9 eV too high."}, "notes": ["It is in a ferromagnetic supercell of 48 atoms that repeats every 11.2 Å.", "The remaining notes are on the crystal's structure and ground state.", "Pm and Sm are calculated as trivalent, with their 4f electrons held in the core, so those moments and levels are left out. Their PAW files are pslibrary's, regenerated with an added f projector that was set by agreement with VASP."], "caution": "Some of these results are doubtful; see the notes after them.", "structure": {"cell": {"a": 3.712, "c": 7.48}, "sites": [["Li", "1a", 0, 0, 0], ["Pm", "1b", 0.5, 0.5, 0.2779], ["Sm", "1b", 0.5, 0.5, 0.7271], ["Zn", "1a", 0, 0, 0.5057]], "relaxed_in": "r²SCAN", "starting_structure": "a calculated one from the Alexandria database"}, "values": {"formation_energy_with_its_atom_put_in_its_element_eV": 0.76, "the_same_with_no_atom_moved_eV": 0.82, "element_as": "bcc Li (space group Im-3m)", "change_of_net_moment_without_4f_moments_muB": 0.4}, "ground_state": {"method": "r²SCAN", "program": "our DFT code", "energy_above_hull_meV_per_atom": 44, "magnetic_order_without_4f_moments": "ferromagnetic", "kind_of_order_is_decided_in_this_method": false}, "notes_on_the_results": {"notes": ["Relaxing moves the nearest atoms: 4 Sm by 0.05 Å inwards on average; 4 Pm by 0.05 Å inwards; 2 Zn by 0.04 Å outwards; 4 Li by 0.11 Å outwards on average.", "A learned potential (PET-OMat) gave DFT its first guess, and found no other low minimum by pushing the atoms around this vacancy.", "The 4f electrons of Pm and Sm are held in the core, so their moments are left out, and their number can't change beside a vacancy.", "The crystal lies above a mixture that has elemental Li, so Li's chemical potential in it may be above the element's, which would raise the energy by as much.", "The remaining notes are on the crystal's structure and ground state.", "The magnetic order is undecided, since the lowest states are too close to rank with confidence. DFT often gives a metal weak moments, outside its 4f shells, that the real one lacks, so this one's may not be real. In the real crystal, ordered 4f spins can induce such weak moments, and set their order."]}, "run_times": {"this_property": ["The learned potential PET-OMat, relaxations of a supercell with a vacancy (47 atoms, 1 defect position): 30 s on 16 vCPUs (AMD EPYC).", "Our DFT code, r²SCAN relaxation in a fixed cell, 2 runs (18 k-points, spin-polarised, 4 steps): 5.4 min (47 atoms) and 8.5 min (48 atoms) on 16 vCPUs (Intel Xeon).", "Our DFT code, r²SCAN single point, 3 runs (spin-polarised): from 3.1 min (4 atoms, 1,728 k-points) to 46 min (47 atoms, 144 k-points) on 16 vCPUs (Intel Xeon), summing to 56 min.", "Our DFT code, r²SCAN single point (4 atoms, 216 k-points, spin-polarised): 2.2 min on 4 vCPUs (Intel Xeon).", "Together these used 19 vCPU-hours.", "Its runs, timed or not, include those on the perfect crystal, but not any shared ones behind its element's energy."]}}